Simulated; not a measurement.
{"formula": "AgCuHg2F8", "space_group": "P-1", "property": "refractive index and optical absorption", "method": {"name": "r²SCAN by independent particles, moved to HSE06's gap, without excitons, local fields, phonons or spin–orbit coupling", "program": "dft", "known_error": "We have no test on magnets, and in our tests on 54 other crystals with direct gaps over 1.2 eV, it missed the refractive index measured below the gap by 3% on average."}, "notes": ["The onsets share the error of HSE06's gap. In our tests on 44 magnetic insulators of 3d metals, HSE06 missed the measured gap, mostly an edge of absorption, by 0.7 eV on average, and was usually too wide.", "Coordinates of k are in the reciprocal axes of the conventional cell.", "The remaining notes are on the crystal's structure and ground state.", "r²SCAN can choose the wrong magnetic order, or give one to a crystal that really has none."], "caution": "Some of these results are doubtful; see the notes after them.", "structure": {"cell": {"a": 4.113, "b": 5.443, "c": 7.419, "alpha": 88.56, "beta": 88.9, "gamma": 85.85}, "sites": [["Ag", "1a", 0, 0, 0], ["Cu", "1b", 0, 0, 0.5], ["Hg", "2i", 0.4174, 0.4912, 0.2573], ["F", "2i", 0.096, 0.3454, 0.7459], ["F", "2i", 0.1211, 0.1201, 0.2669], ["F", "2i", 0.362, 0.7676, 0.5062], ["F", "2i", 0.4053, 0.7531, 0.9875]], "relaxed_in": "r²SCAN", "starting_structure": "a calculated one from the Alexandria database"}, "values": {"refractive_index_at_long_wavelengths": 1.79, "electronic_permittivity": 3.21, "refractive_index_at_589_nm": 1.88, "refractive_index_at_589_nm_by_polarisation": {"at 35° from b": 1.7, "at 39° from a": 1.9, "at 10° from c": 2.02}, "birefringence_at_long_wavelengths": 0.206, "birefringence_at_589_nm": 0.323, "abbe_number": 7.8, "onset_of_direct_absorption_at_1_per_μm_eV": 2.94, "onset_above_band_gap_eV": 0.27, "onset_of_direct_absorption_at_10_per_μm_eV": 2.94, "direct_absorption_at_589_nm_per_μm": 0, "efficiency_of_an_ideal_solar_cell_0.5_μm_thick_by_direct_absorption_percent": 4.6}, "ground_state": {"method": "r²SCAN", "program": "dft", "energy_above_hull_meV_per_atom": 35, "magnetic_order": "ferrimagnetic"}, "notes_on_the_results": {"notes": ["Every transition is moved up by 1.77 eV, which makes the least direct gap 2.94 eV, as in HSE06. The band gap in HSE06 is 2.66 eV, and without a phonon or the flip of a spin nothing is absorbed between the two.", "The transition across r²SCAN's least direct gap, at a point near k = (0.3, 0.33, 0.4), is weak: its Kane energy 2|p|²/m is 0.10 eV, as a mean over polarisations. No transition at that point up to 3.0 eV higher has a mean Kane energy of 1 eV. But absorption is strong just above that gap, so the transition across the least direct gap doesn't describe the edge.", "The polarisations' onsets lie close together: their spread, from where one reaches 1 per μm to where all do, is 0.03 eV.", "Up to 10 eV, the mean ε₂, smoothed by 0.1 eV, has peaks of 2.2 at 3.0 eV, 1.4 at 4.0 eV and 1.8 at 7.2 eV.", "Sunlight (AM1.5G) offers 4.4 mA/cm² above the band gap of 2.66 eV, of which a film 500 nm thick on a mirror, with no reflection at its front, absorbs 2.1 by direct transitions. With only the radiative loss of a perfect absorber with that gap, a film's efficiency would be 4.6%. That is as uncertain as the absorption near the edge.", "The shift exceeds the gap that it corrects, so the strength of the absorption near the edge is uncertain. Where that absorption is strong, the index is uncertain too, even at long wavelengths. In a magnet one shift for all transitions is crude, and those within an ion's own shell, which colour many such crystals, are missing. If p, d or f levels of Hg form a band edge, spin–orbit coupling mixes them, which can brighten a weak or forbidden transition, though not one that parity forbids.", "The remaining notes are on the crystal's structure and ground state.", "Without a U, the gap in r²SCAN of a compound with moments on an open d shell can be several times too narrow."]}, "run_times": {"this_property": ["HSE06 single point with band energies (12 atoms, 40 k-points, bands at 5 k-points, spin-polarised): 38 s on 16 vCPUs (Intel Xeon).", "r²SCAN single point with independent-particle optics (12 atoms, 240 k-points, 60-point k-mesh for the optics, 104 bands, k·p interpolation between the k-points, spin-polarised): 52 s on 16 vCPUs (Intel Xeon).", "r²SCAN single point with independent-particle optics (12 atoms, 240 k-points, 1 k-point for the optics, 16 empty bands, spin-polarised): 47 s on 16 vCPUs (Intel Xeon).", "Together these used 37 vCPU-minutes."]}}